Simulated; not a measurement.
{"formula": "ScAu2Sb", "space_group": "P4/mmm", "property": "optical response and colour of a metal", "method": {"name": "r²SCAN", "program": "dft", "known_error": "In our tests on 21 metals, its reflectance near 633 nm missed the measured one by 4 percentage points in the median, but by 19 to 28 in copper, TiN and AuAl₂, and in an earlier test by 38 in VN."}, "notes": ["The spectrum is that of independent particles, without local fields or spin–orbit coupling. The free electrons' damping isn't calculated, but taken as 0.1 eV. The transitions between bands are smeared by 0.1 eV, and their lifetimes, which would smooth peaks and dips, are left out.", "A reflectance is a flat surface's at normal incidence, and the colour is that of its mirror reflection in daylight. They and ε are means over polarisations. The film is free-standing and has that mean ε, and the sunlight is AM1.5G. The sphere is far smaller than the wavelength, and a value for a range is a mean over photon energy.", "r²SCAN puts the filled d bands of Au too high, so any transitions from them begin too low, in a true metal by some tenths of an eV.", "The lowest plasmon is taken as the first energy at which ε₁ rises through zero with an ε₂ under 2, or under 5 if that zero is sharp. The strongest peak of energy loss can lie far higher. Over 8 eV ε₁ often grazes zero, so the plasmon can be many eV wide, and another zero could have counted. Its energy hasn't been tested against measurement."], "values": {"unscreened_plasma_energy_of_free_electrons_eV": 5.15, "least_unscreened_plasma_energy_over_polarisations_eV": 5.04, "polarisation_of_plasmon_and_onset": "none, as they are those of the mean ε", "lowest_plasmon_eV": 12.73, "interband_onset_eV": null, "reflectance_percent": {"450 nm": 55, "550 nm": 57, "633 nm": 57, "650 nm": 57}, "permittivity_at_633_nm": {"ε1": -4.6, "ε2": 19}, "interband_ε2": {"0.5 eV": 58, "0.75 eV": 45, "1 eV": 44, "1.25 eV": 30, "1.5 eV": 25, "2 eV": 18, "3 eV": 13, "5 eV": 6.7}, "plasmonic_quality_−ε1/ε2_at_633_nm": 0.25, "colour_CIELAB": {"L*": 80, "a*": 0, "b*": 2, "C*": 2}, "sunlight_absorbed_by_an_opaque_piece_percent": 37, "daylight_through_a_10_nm_film_percent": 25, "width_of_hyperbolic_range_eV": 0.0, "absorption_of_a_small_sphere_in_water_um2_per_um3": {"400 to 700 nm": 16, "700 to 1350 nm": 5.3}, "mean_interband_ε2_from_800_to_2500_nm": 39}, "structure": {"cell": {"a": 4.142, "c": 4.634}, "sites": [["Sc", "1a", 0, 0, 0], ["Au", "2e", 0, 0.5, 0.5], ["Sb", "1c", 0.5, 0.5, 0]], "relaxed_in": "r²SCAN", "starting_structure": "a calculated one from the Alexandria database"}, "ground_state": {"method": "r²SCAN", "program": "dft", "energy_above_hull_meV_per_atom": 129, "magnetic_order": "none"}, "notes_on_the_results": {"notes": ["The free electrons' plasma energy is 5.15 eV (5.2 across c and 5.0 along c). With the transitions between bands, the lowest plasmon lies at 12.73 eV, where the mean ε₁ rises through zero and ε₂, with the free electrons' part, is 1.3.", "The mean ε₂ of the transitions between bands is already over 1 at 0.3 eV, the lowest energy that is looked at, so no onset is given. A clear window, in which it stays under 1 just above the plasmon, is looked for only where the plasmon lies under 5 eV.", "At 633 nm, by axis, ε is 1.5 + 16i across c and −17 + 23i along c. Depending on the polarisation, it reflects 49% across c and 72% along c, a contrast of 23 points.", "The absorption of a small sphere of it in water has no strong, clear peak between 0.5 and 5 eV, but rises to 74 μm² per μm³ by 5 eV. The sphere's plasmon needs ε₁ near −3.5 and a small ε₂.", "From 1.86 eV to 2.90 eV, ε₁ is negative for one polarisation and positive for another, and that is the widest of several such stretches. But to count as hyperbolic it has to be larger in size than ε₂ in both, and no such range is 0.05 eV wide. Within that stretch it comes nearest at 2.00 eV, where ε is 1.8 + 17i across c and −17 + 22i along c."]}, "run_times": {"this_property": ["r²SCAN single point with independent-particle optics (4 atoms, 720 k-points, 180-point k-mesh for the optics, 63 bands, k·p interpolation between the k-points): 31 s on 4 vCPUs (AMD EPYC)."]}}